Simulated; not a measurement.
{"formula": "CaWO4", "space_group": "I4_1/a", "property": "relaxed structure and ground state", "method": {"name": "vdW-DF3-opt2", "program": "VASP 6.6.1", "in_general": "The crystal is relaxed with density functional theory in VASP, a plane-wave PAW code, using vdW-DF3-opt2, a nonlocal van der Waals functional, with spin. DFT starts from a learned potential's guess (PET-MAD or PET-OMat) where that lies near the starting structure, and from the starting structure too where the guess goes far. A few collinear magnetic orders are tried wherever a moment survives, and the relaxation keeps the starting symmetry unless such an order lowers it. All this is at 0 K, for perfectly ordered crystals, without zero-point energy, spin–orbit coupling or a Hubbard U. VASP gives the energies, forces and stresses, and our own optimiser moves the atoms and the cell, with the stress corrected for the finite cutoff."}, "structure": {"origin_choice": 2, "cell": {"a": 5.237, "c": 11.314}, "sites": [["Ca", "4a", 0, 0.25, 0.125], ["W", "4b", 0, 0.25, 0.625], ["O", "16f", 0.1558, 0.0073, 0.7117]], "relaxed_in": "vdW-DF3-opt2", "starting_structure": "a measured one from the Crystallography Open Database", "before_relaxation": {"space_group": "I4_1/a", "origin_choice": 2, "cell": {"a": 5.243, "c": 11.374}, "sites": [["Ca", "4a", 0, 0.25, 0.125], ["W", "4b", 0, 0.25, 0.625], ["O", "16f", 0.1488, 0.0038, 0.7159]]}}, "values": {"volume_Å3_per_atom": 12.93, "density_g_per_cm3": 6.16, "formation_energy_eV_per_atom": -2.85, "band_gap_eV": 4.02, "least_direct_gap_eV": 4.02, "magnetic_order": "none"}, "measured": ["Measured at an unlisted temperature: a = 5.243 Å and c = 11.374 Å (Hazen et al., Journal of Physics and Chemistry of Solids, 1985; COD 9009627). The relaxed volume is 0.8% smaller. In the measured cell, the relaxed fractional coordinates put every atom within 0.07 Å of its measured place."], "notes_on_the_results": {"notes": ["Relaxed CaWO₄: space group I4_1/a, 12 atoms in the primitive cell, 12.93 Å³ per atom, 6.16 g/cm³", "Neighbours: Ca has 8 O (4 at 2.43 and 4 at 2.46 Å) [CaO₈ triangular dodecahedron]. W has 4 O at 1.80 Å [WO₄ tetrahedron, angles 107 to 114°]. O has 1 W at 1.80 Å and 2 Ca at 2.43 and 2.46 Å. The shortest Ca–W distance is 3.70 Å, Ca–Ca 3.85 Å and W–W 3.85 Å.", "Formation energy: −2.850 eV per atom, from fcc Ca (space group Fm-3m), bcc W (space group Im-3m) and O₂ molecules.", "Magnetism: no moments survive from a start with parallel spins.", "Band gap (vdW-DF3-opt2): 4.02 eV, direct, at Γ."]}, "run_times": {"this_calculation": ["VASP, vdW-DF3-opt2 single point, 2 runs (12 atoms): 59 s (32 k-points, spin-polarised, light settings) and 83 s (128 k-points) on 16 vCPUs (AMD EPYC).", "The learned potential PET-OMat, finite-difference Hessian to precondition DFT's relaxation (12 atoms): 9 s on 4 vCPUs (AMD EPYC).", "VASP, vdW-DF3-opt2 relaxation (12 atoms, 32 k-points, 4 steps): 2.2 min on 16 vCPUs (AMD EPYC).", "VASP, vdW-DF3-opt2 single point with band energies (12 atoms, 75 k-points, bands at 83 k-points): 99 s on 16 vCPUs (AMD EPYC).", "Together these used 1.7 vCPU-hours."]}}